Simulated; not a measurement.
{"formula": "K2Cu2MnCl6", "space_group": "C2/m", "property": "electric field gradients and quadrupole couplings", "method": {"name": "r²SCAN+U+rVV10 (U = 1.7 eV on Mn)", "program": "dft", "known_error": "In our tests on 74 crystals, none a known magnet or with a U, 83 quadrupole couplings lay typically 10% from the measured ones, but small ones can be far off, and in four salts with nearly degenerate d orbitals Fe's Mössbauer splittings were mostly 1.6 to 3 times too large."}, "notes": ["The gradients are for atoms at rest. Vzz is the tensor's principal value of largest size. A coupling is the size of eQVzz/h, for the isotope's tabulated quadrupole moment Q (Stone, IAEA, INDC(NDS)-0833, 2021). A site's number counts its element's sites in the structure's order.", "The gradients are those of the magnetic state, whose order, uneven filling of the orbitals or slight distortion can give a site a gradient or an asymmetry that the structure's symmetry forbids. Where it makes a site's atoms differ, the largest is given. An NQR line leaves out the hyperfine field of that order, which would split it.", "The remaining notes are on the crystal's structure and ground state.", "r²SCAN binds monovalent Cu in halides too weakly against divalent Cu and the metal, by 0.3 to 0.5 eV for each Cu atom in our tests against measurement. So it makes the real CuCl, CuBr and CuI unstable, and halides with less Cu too stable.", "In our tests on five chlorides and bromides, the gap in r²SCAN with a U was up to 1.5 eV too narrow.", "r²SCAN+U+rVV10 can choose the wrong magnetic order, or give one to a crystal that really has none."], "structure": {"cell": {"a": 12.369, "b": 7.076, "c": 7.114, "beta": 121.31}, "sites": [["K", "4i", 0.2341, 0, 0.7043], ["Cu", "4i", 0.4438, 0, 0.2867], ["Mn", "2a", 0, 0, 0], ["Cl", "4i", 0.2364, 0, 0.1413], ["Cl", "8j", 0.0501, 0.2427, 0.2943]], "relaxed_in": "r²SCAN+U+rVV10 (U = 1.7 eV on Mn)", "starting_structure": "a calculated one from the Alexandria database"}, "values": {"sites": {"K": {"Vzz_1e21_V_per_m2": -0.62, "asymmetry": 0.26, "isotope": "39K", "quadrupole_coupling_size_MHz": 0.9, "highest_NQR_line_MHz": 0.455}, "Cu": {"Vzz_1e21_V_per_m2": 11.7, "asymmetry": 0.02, "Vzz_axis": "at 78° to its shortest bond (to Cl)", "isotope": "63Cu", "quadrupole_coupling_size_MHz": 62.4, "highest_NQR_line_MHz": 31.2}, "Mn": {"Vzz_1e21_V_per_m2": 1.63, "asymmetry": 0.41, "isotope": "55Mn", "quadrupole_coupling_size_MHz": 13.0, "highest_NQR_line_MHz": 3.79}, "Cl1": {"Vzz_1e21_V_per_m2": 11.7, "asymmetry": 0.09, "isotope": "35Cl", "quadrupole_coupling_size_MHz": 23.2, "highest_NQR_line_MHz": 11.6}, "Cl2": {"Vzz_1e21_V_per_m2": 8.79, "asymmetry": 0.51, "isotope": "35Cl", "quadrupole_coupling_size_MHz": 17.4, "highest_NQR_line_MHz": 9.04}}}, "ground_state": {"method": "r²SCAN+U+rVV10", "program": "dft", "energy_above_hull_meV_per_atom": 50, "magnetic_order": "antiferromagnetic"}, "notes_on_the_results": {"notes": ["By Löwdin's projections, Cu's d orbitals hold 9.85 electrons, and dxy + dx²−y² − (dxz + dyz)/2 − dz² is +0.03, with z along the axis of Vzz. These counts move charge from anions to cations, so they compare only between sites with like neighbours, and to about 0.03 electron. A positive imbalance makes Vzz more positive, but uneven p orbitals, which aren't counted, often outweigh it."]}, "run_times": {"this_property": ["r²SCAN+U+rVV10 single point with electric field gradients (22 atoms, 72 k-points, spin-polarised): 28 s on 16 vCPUs (AMD EPYC).", "r²SCAN+U+rVV10 single point (22 atoms, 72 k-points, spin-polarised): 31 s on 16 vCPUs (AMD EPYC).", "Together these used 16 vCPU-minutes."]}}